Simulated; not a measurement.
{"formula": "Sc3O2S2", "space_group": "C2/m", "property": "electric field gradients and quadrupole couplings", "method": {"name": "r²SCAN", "program": "dft", "known_error": "In our tests on 74 crystals, 83 quadrupole couplings of various elements lay typically 10% from the measured ones, and within 25% four times in five, though small ones can be far off."}, "notes": ["The gradients are for atoms at rest. Vzz is the tensor's principal value of largest size. A coupling is the size of eQVzz/h, for the isotope's tabulated quadrupole moment Q (Stone, IAEA, INDC(NDS)-0833, 2021). A site's number counts its element's sites in the structure's order."], "caution": "Some of these results are doubtful; see the notes after them.", "values": {"sites": {"Sc1": {"Vzz_1e21_V_per_m2": -3.6, "asymmetry": 0.0, "Vzz_axis": "towards a neighbouring O", "isotope": "45Sc", "quadrupole_coupling_size_MHz": 19.2, "highest_NQR_line_MHz": 4.11}, "Sc2": {"Vzz_1e21_V_per_m2": 2.75, "asymmetry": 0.21, "Vzz_axis": "at 83° to its shortest bond (to O)", "isotope": "45Sc", "quadrupole_coupling_size_MHz": 14.6, "highest_NQR_line_MHz": 3.12}, "O": {"Vzz_1e21_V_per_m2": 0.87, "asymmetry": 0.46, "isotope": "17O", "quadrupole_coupling_size_MHz": 0.538, "highest_NQR_line_MHz": 0.156}, "S": {"Vzz_1e21_V_per_m2": 0.97, "asymmetry": 0.6, "isotope": "33S", "quadrupole_coupling_size_MHz": 1.62, "highest_NQR_line_MHz": 0.859}}}, "structure": {"cell": {"a": 11.883, "b": 3.492, "c": 5.854, "beta": 113.66}, "sites": [["Sc", "2a", 0, 0, 0], ["Sc", "4i", 0.2366, 0, 0.7127], ["O", "4i", 0.1674, 0, 0.3267], ["S", "4i", 0.3977, 0, 0.1819]], "relaxed_in": "r²SCAN", "starting_structure": "a calculated one from the Alexandria database"}, "ground_state": {"method": "r²SCAN", "program": "dft", "energy_above_hull_meV_per_atom": 64, "magnetic_order": "none"}, "notes_on_the_results": {"notes": ["At O and S, a coarser mesh of k-points may change the gradient by up to a quarter, or by 0.04 × 10²¹ V/m² where it is small."]}, "run_times": {"this_property": ["r²SCAN single point with electric field gradients, 2 runs (7 atoms): 11 s (1,760 k-points) and 30 s (3,840 k-points) on 16 vCPUs (AMD EPYC)."]}}